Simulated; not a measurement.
{"material": "Fd-3m Pd₁₃Te₃(111) on Pnma GeSe(100)", "family": "metals on semiconductors and insulators", "design": {"substrate": "GeSe", "film": "Pd13Te3", "fit": 1}, "method": "One abrupt interface between two stoichiometric slabs in vacuum, at 0 K, with the film strained to the substrate. Indices are on the axes of each space group's standard setting. Each crystal was relaxed beforehand in r²SCAN+rVV10 in VASP. The learned potential PET-MAD ranked its faces and endings, and with D3 chose the arrangement, and but for magnetic metals and some other magnets set the film's thinning and inner displacements and each slab's far face, which DFT holds as they are. r²SCAN+rVV10 in our DFT code (PAW, 480 eV, dipole correction) relaxed up to 6 Å on each side of the interface, and the same atoms of each slab alone, for up to three pairs of endings. The values are those of the pair with the highest work of separation less the cost of its two cuts, which is the potential's less what the bare slabs gain in DFT. Band edges are those of the unstrained bulk crystals in HSE06, plus any spin–orbit shift from r²SCAN in VASP, lined up by the atoms' potentials in each slab's middle, and followed to the interface along any field there.", "check_against_measurements": {"summary": "The barriers were compared with published measurements on 249 pairs, whatever face was measured and with a pair's two barriers related by its measured gap, and were 0.45 eV off for electrons and 0.53 for holes (root mean square), with the largest misses on wide gaps. Their differences between two substrates under one metal beat predicting none, though for electrons only narrowly without the gaps of over 5 eV, but those between two metals on one substrate didn't: they were 0.44 eV off against 0.38, though 70% of those measured at 0.2 eV or more had the right sign. The works were compared with those of 62 pairs, mostly from liquid drops on ceramics or glass and then raised by 28% (the median by which the solid metals' calculated surface energies exceed their liquids' measured surface tensions), and were 0.76 J/m² too high on average, most of all on nitrides, SiC and diamond, and their differences were worse than predicting none (1.04 against 0.54 J/m²). The dipole is unchecked. Where two metals' barriers were calculated to differ by 0.65 eV or more, the measured difference was typically a third of that, so a ranking of metals is the calculation's, and may not hold in real contacts. The 25 electron barriers that were calculated at 0.6 eV or less, with 1.5 eV or more for holes, were 0.5 eV too low on average. About a fifth of the library was added after this comparison: most of its magnets, ordered alloys and semimetals, every crystal of over 24 atoms, and those with Pr, Nd or a noble gas. Eleven electron barriers with those metals, seven of them Cr's, were then 0.77 eV off, or 0.43 without Cr on BN, which was 2.2 eV too low. Three more were stopped unfinished.", "properties": {"electron barrier": {"bar": "missed, with an error in a change of substrate of 0.63 eV, against a bar of 0.40 and 1.31 for predicting no change", "least_change_taken_as_resolved": "0.65 eV"}, "hole barrier": {"bar": "missed, with an error in a change of substrate of 0.80 eV, against a bar of 0.40 and 1.71 for predicting no change", "least_change_taken_as_resolved": "0.8 eV"}}, "failed": {"a barrier's change between two metals on one substrate": "an error of 0.44 eV, against a bar of 0.40 and 0.38 for predicting no change", "work of separation": "an error in a change of 1.04 J/m², against a bar of 0.45 and 0.54 for predicting no change"}}, "known_limit": "Against measurements of liquid metals on crystals with a gap, this method's works of separation did worse than predicting no change. They are those of ideal, clean faces, and can be many times the measured ones, above all on diamond, SiC and nitrides.", "warnings": ["Only those faces of Pd₁₃Te₃ that have small cells were tried, so it may have one of lower energy.", "Nothing tests how far the two crystals would react in time, or whether this interface could be grown. Other faces, endings or oxygen contents can give very different values."], "caution": "Some of these results are doubtful; see the notes after them.", "substrate": {"formula": "GeSe", "space_group": "Pnma", "lattice_lengths_A": [10.904, 3.785, 4.571], "face": "(100)", "cells_in_the_ending": 1, "outer_planes_before_relaxing": "GeSe, GeSe at 2.6 Å", "on_the_relaxed_bare_face": "each element's outermost atom lies at a depth of 0.0 Å for Ge and 0.2 Å for Se", "hse06_gap_eV": 1.33, "r2scan_rvv10_gap_without_spin_orbit_coupling_eV": 1.04, "spin_orbit_coupling_included": true, "bare_ionisation_energy_eV": 4.97, "bare_electron_affinity_eV": 3.64}, "film": {"formula": "Pd13Te3", "space_group": "Fd-3m", "lattice_lengths_A": [12.745, 12.745, 12.745], "face": "(111)", "cells_in_the_ending": 1, "outer_planes_before_relaxing": "Pd, Pd₄ at 1.0 Å, Pd₃Te at 1.8 Å, Pd₃Te at 2.8 Å (the cut goes through a plane of Pd₄, and leaves it partly filled, with Pd)", "on_the_relaxed_bare_face": "each element's outermost atom lies at a depth of 0.0 Å for Pd and 1.4 Å for Te", "note": "The lattice lengths are the unstrained crystal's, and the bare levels the strained film's.", "bare_work_function_eV": 4.69}, "fit": "1 cell of Pd₁₃Te₃(111) on 4 of GeSe(100), with [01-1] along [021], in 69.2 Å² and 144 atoms; the film is strained by +1.5% and −3.0% in the plane and +1.0% along its normal", "values": {"electron_barrier_eV": 0.82, "hole_barrier_eV": 0.52, "work_of_separation_J_per_m2": 1.83, "shortest_distance_across_A": 2.37, "interface_dipole_eV": 0.24}, "standard_errors": {"work_of_separation_J_per_m2": 0.03, "electron_barrier_eV": 0.05, "hole_barrier_eV": 0.05, "interface_dipole_eV": 0.04, "shortest_distance_across_A": 0.01}, "definitions": {"electron_barrier_eV": "The substrate's conduction edge less the Fermi level.", "hole_barrier_eV": "The Fermi level less the substrate's valence edge.", "work_of_separation_J_per_m2": "The energy to part the interface into two relaxed slabs, with the film still strained.", "shortest_distance_across_A": "The shortest distance between an atom of the substrate and one of the film.", "interface_dipole_eV": "How far joining raises the film's levels against the substrate's, from where a common vacuum level puts them.", "standard_errors": "Rough allowances for tied endings, a field in a slab, charge in r²SCAN's bands or a semimetal's gap on the k-mesh. They aren't statistical, and leave out the method's own error."}, "search": ["the learned potential PET-MAD, with D3's dispersion, relaxed 48 placings of 3 pairs of endings, and has a work of separation of 1.98 J/m² for this one", "GeSe ends, before relaxing and in one cell of its face, in GeSe, GeSe at 2.6 Å", "Pd₁₃Te₃ ends, before relaxing and in one cell of its face, in Pd, Pd₄ at 1.0 Å, Pd₃Te at 1.8 Å, Pd₃Te at 2.8 Å (the cut goes through a plane of Pd₄, and leaves it partly filled, with Pd)"], "other_endings": ["in the same DFT with Pd₁₃Te₃ ending in Pd₄, Pd₃Te at 0.8 Å, Pd₃Te at 1.8 Å, Pd₃Te at 2.8 Å, which ranks 0.02 J/m² behind: electron barrier 0.71 eV, hole barrier 0.62 eV, dipole +0.32 eV and work of separation 1.78 J/m², with a bare work function of 4.67 eV for Pd₁₃Te₃ and Pd–Se nearest across (its joined cell's furthest atom, of Ge, moved 1.38 Å; less sure, for a rearranged joined cell)", "in the same DFT with Pd₁₃Te₃ ending in Pd₄, PdTe₃ at 0.9 Å, Pd₄ at 1.8 Å, Pd₄ at 2.9 Å, which ranks 0.58 J/m² behind: electron barrier 0.84 eV, hole barrier 0.49 eV, dipole +0.12 eV and work of separation 1.23 J/m², with a bare work function of 4.60 eV for Pd₁₃Te₃ and Pd–Ge nearest across (its joined cell's furthest atom, of Ge, moved 1.39 Å; less sure, for a rearranged joined cell and the start of a reaction or of mixing)", "another pair of endings ties with the first, in this ranking or in the potential's alone, so its values could have come first"], "bonding": "shortest distance across 2.37 Å (Pd–Ge, the film's atom first); contacts within 1.17 times their covalent radii and 0.7 Å of both atoms' shortest: Pd–Ge 18.8 per nm² at 2.37–2.69 Å, Pd–Se 10.1 per nm² at 2.47–2.84 Å", "structure": {"cell_A": [[7.571, 4.571, 0.0], [-7.571, 4.571, 0.0], [0.0, 0.0, 53.76]], "symbols": "Ge Se Se Ge Ge Se Se Ge Ge Se Se Ge Ge Se Se Ge Ge Se Se Ge Ge Se Se Ge Ge Se Se Ge Ge Se Se Ge Ge Se Se Ge Ge Se Se Ge Ge Se Se Ge Ge Se Se Ge Ge Se Se Ge Ge Se Se Ge Ge Se Se Ge Ge Se Se Ge Ge Se Se Ge Ge Se Se Ge Ge Se Se Ge Ge Se Se Ge Pd Pd Pd Pd Te Te Te Pd Pd Pd Pd Pd Pd Pd Pd Pd Pd Pd Te Pd Pd Pd Te Te Pd Pd Pd Pd Pd Pd Pd Pd Pd Pd Pd Pd Te Te Te Pd Pd Pd Pd Pd Pd Pd Pd Pd Pd Pd Te Pd Pd Pd Te Te Pd Pd Pd Pd Pd Pd Pd Pd", "substrate_atoms": 80, "positions_from_the_learned_potential_A": [[-0.95, 7.39, 6.88], [4.73, 4.54, 7.1], [-0.95, 6.83, 9.36], [-2.84, 5.12, 9.57], [6.62, 4.04, 12.4], [-2.84, 6.91, 12.67], [-0.95, 4.62, 14.9], [-2.84, 6.33, 15.17], [-0.95, 7.39, 17.85], [4.73, 4.52, 18.12], [-0.95, 6.81, 20.35], [-2.84, 5.1, 20.62], [6.62, 4.04, 23.31], [-2.84, 6.91, 23.57], [-0.95, 4.62, 25.8], [-2.84, 6.33, 26.07], [-0.88, 7.48, 28.64], [4.74, 4.55, 28.98], [-0.99, 6.6, 31.13], [-3.17, 4.18, 32.06], [2.83, 2.82, 6.88], [0.94, 4.54, 7.1], [2.84, 2.26, 9.36], [-6.63, 5.12, 9.57], [2.84, 4.04, 12.4], [0.95, 2.34, 12.67], [-4.73, 4.62, 14.9], [0.95, 1.75, 15.17], [2.84, 2.82, 17.85], [0.95, 4.52, 18.12], [2.84, 2.23, 20.35], [-6.62, 5.1, 20.62], [2.84, 4.04, 23.31], [0.95, 2.34, 23.57], [-4.73, 4.62, 25.8], [0.95, 1.75, 26.07], [2.72, 2.95, 28.96], [0.94, 4.71, 29.0], [2.32, 3.03, 31.5], [-6.83, 4.75, 31.68], [2.83, 7.39, 6.88], [-6.63, 4.54, 7.1], [2.84, 6.83, 9.36], [0.94, 5.12, 9.57], [-4.73, 4.04, 12.4], [0.95, 6.91, 12.67], [2.84, 4.62, 14.9], [0.95, 6.33, 15.17], [2.84, 7.39, 17.85], [-6.62, 4.52, 18.12], [2.84, 6.81, 20.35], [0.95, 5.1, 20.62], [-4.73, 4.04, 23.31], [0.95, 6.91, 23.57], [2.84, 4.62, 25.8], [0.95, 6.33, 26.07], [-4.62, 2.93, 28.69], [-6.54, 4.54, 29.13], [2.95, 6.76, 31.24], [0.04, 5.2, 33.0], [-0.95, 2.82, 6.88], [-2.84, 4.54, 7.1], [-0.95, 2.26, 9.36], [4.73, 5.12, 9.57], [-0.95, 4.04, 12.4], [-2.84, 2.34, 12.67], [6.62, 4.62, 14.9], [-2.84, 1.75, 15.17], [-0.95, 2.82, 17.85], [-2.84, 4.52, 18.12], [-0.95, 2.23, 20.35], [4.73, 5.1, 20.62], [-0.95, 4.04, 23.31], [-2.84, 2.34, 23.57], [6.62, 4.62, 25.8], [-2.84, 1.75, 26.07], [-0.88, 3.13, 28.58], [-2.84, 4.59, 29.42], [-0.79, 2.06, 31.12], [4.81, 5.2, 31.42], [3.25, 5.53, 46.87], [-0.52, 7.74, 46.87], [-4.32, 5.38, 46.88], [4.43, 3.17, 46.1], [0.69, 0.89, 46.3], [0.69, 5.44, 46.29], [-3.0, 3.17, 46.2], [-1.81, 5.43, 45.47], [1.78, 3.17, 45.48], [5.76, 5.48, 45.47], [1.93, 7.74, 45.39], [3.23, 5.28, 44.26], [-4.34, 5.63, 44.26], [-0.82, 7.74, 44.25], [-0.69, 3.17, 44.27], [-3.35, 3.17, 43.58], [0.62, 0.82, 43.64], [0.62, 5.52, 43.63], [4.35, 3.17, 43.46], [-1.99, 5.44, 42.57], [5.58, 5.47, 42.57], [1.76, 3.17, 42.57], [1.76, 7.74, 42.58], [-0.79, 3.17, 41.64], [-0.67, 7.75, 41.54], [2.92, 5.56, 41.55], [-4.64, 5.35, 41.55], [4.25, 3.17, 40.96], [0.37, 1.08, 40.79], [0.34, 5.28, 40.79], [-3.15, 3.15, 40.78], [1.74, 7.74, 39.79], [-2.12, 5.57, 39.7], [1.85, 3.17, 39.69], [5.46, 5.34, 39.7], [-0.8, 3.17, 38.86], [2.99, 5.46, 38.86], [-4.58, 5.46, 38.86], [-0.8, 7.74, 38.86], [0.48, 0.81, 37.99], [-3.47, 3.18, 38.04], [0.46, 5.51, 38.13], [4.2, 3.16, 37.89], [-2.06, 5.34, 36.96], [5.52, 5.64, 36.93], [1.48, 3.2, 36.96], [1.6, 7.68, 36.97], [-1.04, 7.85, 36.09], [2.94, 5.38, 36.18], [-4.7, 5.58, 36.1], [-0.9, 3.2, 36.1], [0.12, 1.08, 34.92], [0.28, 5.56, 35.38], [-3.34, 3.13, 35.17], [4.07, 3.2, 35.12], [-5.77, 3.69, 34.55], [1.57, 3.33, 34.14], [-2.31, 5.57, 34.17], [5.07, 5.34, 33.97], [-1.25, 3.14, 33.26], [2.34, 5.92, 33.52], [-4.93, 5.61, 32.94], [-0.45, 7.81, 33.31], [4.63, 3.01, 32.37]], "relaxed_positions_A": [[-0.95, 7.39, 6.88], [4.73, 4.54, 7.1], [-0.95, 6.83, 9.36], [-2.84, 5.12, 9.57], [6.62, 4.04, 12.4], [-2.84, 6.91, 12.67], [-0.95, 4.62, 14.9], [-2.84, 6.33, 15.17], [-0.95, 7.39, 17.85], [4.73, 4.52, 18.12], [-0.95, 6.81, 20.35], [-2.84, 5.1, 20.62], [6.62, 4.04, 23.31], [-2.84, 6.91, 23.57], [-0.95, 4.62, 25.8], [-2.84, 6.33, 26.07], [-0.88, 7.43, 28.65], [4.78, 4.52, 28.95], [-0.99, 6.58, 31.12], [-3.17, 4.19, 32.01], [2.83, 2.82, 6.88], [0.94, 4.54, 7.1], [2.84, 2.26, 9.36], [-6.63, 5.12, 9.57], [2.84, 4.04, 12.4], [0.95, 2.34, 12.67], [-4.73, 4.62, 14.9], [0.95, 1.75, 15.17], [2.84, 2.82, 17.85], [0.95, 4.52, 18.12], [2.84, 2.23, 20.35], [-6.62, 5.1, 20.62], [2.84, 4.04, 23.31], [0.95, 2.34, 23.57], [-4.73, 4.62, 25.8], [0.95, 1.75, 26.07], [2.77, 2.91, 28.9], [0.98, 4.7, 28.91], [2.33, 3.04, 31.44], [-6.81, 4.77, 31.61], [2.83, 7.39, 6.88], [-6.63, 4.54, 7.1], [2.84, 6.83, 9.36], [0.94, 5.12, 9.57], [-4.73, 4.04, 12.4], [0.95, 6.91, 12.67], [2.84, 4.62, 14.9], [0.95, 6.33, 15.17], [2.84, 7.39, 17.85], [-6.62, 4.52, 18.12], [2.84, 6.81, 20.35], [0.95, 5.1, 20.62], [-4.73, 4.04, 23.31], [0.95, 6.91, 23.57], [2.84, 4.62, 25.8], [0.95, 6.33, 26.07], [-4.59, 2.88, 28.69], [-6.53, 4.47, 29.08], [2.98, 6.74, 31.25], [0.06, 5.2, 33.0], [-0.95, 2.82, 6.88], [-2.84, 4.54, 7.1], [-0.95, 2.26, 9.36], [4.73, 5.12, 9.57], [-0.95, 4.04, 12.4], [-2.84, 2.34, 12.67], [6.62, 4.62, 14.9], [-2.84, 1.75, 15.17], [-0.95, 2.82, 17.85], [-2.84, 4.52, 18.12], [-0.95, 2.23, 20.35], [4.73, 5.1, 20.62], [-0.95, 4.04, 23.31], [-2.84, 2.34, 23.57], [6.62, 4.62, 25.8], [-2.84, 1.75, 26.07], [-0.85, 3.14, 28.5], [-2.81, 4.59, 29.38], [-0.77, 2.07, 31.07], [4.84, 5.2, 31.44], [3.22, 5.54, 46.89], [-0.55, 7.74, 46.88], [-4.35, 5.38, 46.89], [4.4, 3.17, 46.12], [0.66, 0.9, 46.31], [0.67, 5.45, 46.31], [-3.02, 3.17, 46.21], [-1.84, 5.43, 45.49], [1.75, 3.17, 45.5], [5.73, 5.49, 45.49], [1.91, 7.75, 45.41], [3.2, 5.29, 44.27], [-4.37, 5.64, 44.28], [-0.85, 7.75, 44.27], [-0.72, 3.18, 44.28], [-3.38, 3.17, 43.6], [0.59, 0.82, 43.65], [0.59, 5.53, 43.65], [4.33, 3.18, 43.48], [-2.01, 5.45, 42.59], [5.56, 5.48, 42.58], [1.73, 3.17, 42.59], [1.73, 7.75, 42.6], [-0.81, 3.18, 41.66], [-0.7, 7.75, 41.56], [2.9, 5.57, 41.57], [-4.66, 5.35, 41.57], [4.23, 3.18, 40.98], [0.34, 1.08, 40.81], [0.31, 5.29, 40.81], [-3.17, 3.16, 40.8], [1.71, 7.75, 39.81], [-2.14, 5.58, 39.71], [1.83, 3.18, 39.71], [5.43, 5.35, 39.71], [-0.82, 3.18, 38.87], [2.96, 5.46, 38.88], [-4.61, 5.46, 38.87], [-0.82, 7.75, 38.87], [0.46, 0.81, 38.02], [-3.51, 3.19, 38.05], [0.44, 5.54, 38.14], [4.16, 3.16, 37.87], [-2.09, 5.36, 36.96], [5.51, 5.67, 36.94], [1.43, 3.21, 36.97], [1.58, 7.69, 36.92], [-1.1, 7.86, 36.1], [2.92, 5.36, 36.19], [-4.72, 5.62, 36.12], [-0.93, 3.25, 36.12], [0.06, 1.06, 34.99], [0.24, 5.57, 35.39], [-3.36, 3.11, 35.2], [4.04, 3.19, 35.08], [-5.76, 3.77, 34.53], [1.53, 3.33, 34.15], [-2.33, 5.53, 34.14], [5.07, 5.36, 34.0], [-1.25, 3.14, 33.25], [2.32, 5.95, 33.56], [-4.92, 5.64, 32.88], [-0.42, 7.84, 33.28], [4.65, 3.03, 32.38]], "largest_force_eV_per_A": 0.032}, "notes_on_the_results": {"warnings": ["The joined cell has rearranged, moving an atom of Ge in GeSe by 1.7 Å, and another search could end elsewhere.", "The crystals have begun to react or mix, and the values include that. These atoms have lost at least half of their shortest bonds to their own crystal, and are bonded to the other: 1 Ge of GeSe (from Se to Pd).", "The calculated cell of GeSe differs in shape from its measured one by over 5%, so the fit and the strains may not be the real crystal's."]}, "run_times": ["structure search with the learned potential PET-MAD and D3 (144 atoms): 446 s on 16 vCPUs (AMD EPYC).", "r²SCAN+rVV10 potentials and edges of a bulk crystal in our DFT code (8 atoms): 7 s on 16 vCPUs (AMD EPYC).", "HSE06 band edges of a bulk crystal in our DFT code (8 atoms): 10 s on 16 vCPUs (AMD EPYC).", "r²SCAN+rVV10 relaxation of a slab in our DFT code, 7 runs (64 to 144 atoms): 64 to 784 s each on 16 vCPUs (Intel Xeon).", "r²SCAN+rVV10 single point of a slab in our DFT code, 7 runs (64 to 144 atoms): 105 to 779 s each on 16 vCPUs (Intel Xeon)."]}